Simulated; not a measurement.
{"formula": "YScMg", "space_group": "Cmcm", "property": "relaxed structure and formation energy", "method": {"name": "r²SCAN", "program": "dft", "known_error": "On alloys and other crystals with few anions or none in our tests, it missed measured formation enthalpies by 0.05 eV per atom and volumes by 1.5% on average. Its competing phases and elements may have used any of our builds. Put on one zero, their energies agreed within 0.13 meV per atom in nine of ten, but about one magnetic run in fifty ended in another state."}, "notes": ["A learned potential took the relaxation's first steps, and DFT finished it. No distortion of lower symmetry was looked for, except any that an order of spins or orbitals brings, so the crystal may be unstable against one.", "The hull is built from a list of measured and predicted phases of these elements, in the same method. Most of those were relaxed by a learned potential and then loosely by DFT, which in a few left the potential's cell as it was.", "In our tests the cohesive energies of 22 transition metals missed by 0.4 eV per atom on average, and a compound carries its elements' errors in proportion.", "The states at the Fermi level are averaged over about 0.1 eV.", "The formation energy is relative to hcp Y (ferromagnetic in r²SCAN, unlike the real metal; the moments lower that metal by about 40 meV per Y atom), hcp Sc (ferromagnetic in r²SCAN, unlike the real metal; the moments lower that metal by about 40 meV per Sc atom) and hcp Mg.", "Our list of phases has no other structure of this formula, so none was compared."], "caution": "Some of these results are doubtful; see the notes after them.", "structure": {"cell": {"a": 3.535, "b": 16.68, "c": 5.445}, "sites": [["Y", "4c", 0, 0.096, 0.25], ["Sc", "4c", 0, 0.7715, 0.25], ["Mg", "4c", 0, 0.4288, 0.25]], "relaxed_in": "r²SCAN", "before_relaxation": {"source": "a calculated one from the Alexandria database", "space_group": "Cmcm", "cell": {"a": 3.566, "b": 16.682, "c": 5.352}, "sites": [["Y", "4c", 0, 0.0947, 0.25], ["Sc", "4c", 0, 0.7706, 0.25], ["Mg", "4c", 0, 0.4285, 0.25]]}}, "values": {"formation_energy_eV_per_atom": -0.04, "energy_above_hull_meV_per_atom": 35, "cohesive_energy_eV_per_atom": 3.33, "band_gap_eV": 0.0, "states_at_fermi_level_per_eV_per_atom": 0.81, "unenhanced_sommerfeld_coefficient_mJ_per_K2_per_mol_of_atoms": 1.9, "density_g_per_cm3": 3.27, "volume_Å3_per_atom": 26.76, "magnetic_order": "ferromagnetic", "kind_of_order_is_decided_in_this_method": true, "net_moment_μB_per_formula_unit": 1.1, "dimensions_of_bonding": 3, "is_polar": false, "nearest_neighbours_Å": {"Sc–Mg": 3.16, "Y–Mg": 3.27}, "neighbours": {"Y": "6 Mg (4 at 3.27 and 2 at 3.30 Å), 4 Sc (2 at 3.42 and 2 at 3.51 Å) and 2 Y at 3.54 Å [anticuboctahedron]", "Sc": "2 Mg at 3.16 Å, 6 Sc (4 at 3.32 and 2 at 3.54 Å) and 4 Y (2 at 3.42 and 2 at 3.51 Å) [anticuboctahedron]", "Mg": "2 Sc at 3.16 Å, 6 Y (4 at 3.27 and 2 at 3.30 Å) and 4 Mg (2 at 3.54 and 2 at 3.61 Å) [anticuboctahedron]"}, "lowest_mixture_of_other_formulas": [{"formula": "YMg", "space_group": "Pm-3m", "share_of_atoms": 0.667, "formation_energy_eV_per_atom": -0.112, "structure_is_from": "the Materials Project"}, {"formula": "Sc", "share_of_atoms": 0.333}], "energy_above_that_mixture_meV_per_atom": 35}, "notes_on_the_results": {"notes": ["DFT often gives a metal weak moments that the real one lacks, so this one's may not be real."]}, "run_times": {"relaxation_and_ground_state": ["The learned potential PET-MAD, first guess at the structure, which DFT may not use (6 atoms): 13 s on 4 vCPUs (AMD EPYC).", "r²SCAN single point, 7 runs (6 atoms): from 11 s (60 k-points, spin-polarised) to 61 s (560 k-points, spin-polarised) on 4 vCPUs (Intel Xeon), summing to 3.9 min.", "r²SCAN single point, 15 runs (12 atoms, spin-polarised): from 11 s to 45 s (both of those: 144 k-points, light settings) on 16 vCPUs, summing to 5.6 min.", "r²SCAN relaxation (6 atoms, 288 k-points, spin-polarised, 6 steps): 27 s on 16 vCPUs (Intel Xeon).", "r²SCAN single point with band energies (6 atoms, 560 k-points, bands at 239 k-points, spin-polarised): 22 s on 16 vCPUs (Intel Xeon).", "Together these used 2.0 vCPU-hours."]}}